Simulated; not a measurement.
{"formula": "CsPb2MnBr8", "space_group": "P-1", "property": "magnetic ground state among collinear orders", "method": {"name": "r²SCAN+U+rVV10 (U = 1.7 eV on Mn)", "program": "dft", "known_error": "On oxides and halides with a U in our tests, it told rightly whether a magnet has a net moment or is an antiferromagnet in 158 of 184, missed measured ordered moments by 0.3 μB on average, and gave an order to 10 of 11 that really have none. Its competing phases and elements may have used any of our builds. Put on one zero, their energies agreed within 0.13 meV per atom in nine of ten, but about one magnetic run in fifty ended in another state."}, "notes": ["The moments are spins alone, and a site's is that within a sphere whose radius is about 0.4 of its atom's shortest bond.", "A label such as Br1 counts that element's sites, in the structure's order.", "The values with spin–orbit coupling rest on a further run, with no atom moved and the spins started along c. All the others leave it out.", "The polarisation is averaged over about 0.1 eV."], "caution": "Some of these results are doubtful; see the notes after them.", "values": {"magnetic_order": "ferromagnetic", "kind_of_order_is_decided_in_this_method": false, "net_moment_μB_per_formula_unit": 4.0, "magnetisation_T": 0.12, "site_moments_μB": {"Mn": 4.15, "Br1": -0.06, "Br2": -0.05, "Br3": -0.06}, "spin_polarisation_at_fermi_level_percent": 100, "whole_band_gap_of_the_insulating_spin_eV": 3.49, "with_spin_orbit": {"sizes_of_spin_moments_μB": {"Mn": 4.15}, "net_spin_moment_μB_per_formula_unit": 4.01}, "without_it_on_the_same_k_points": {"sizes_of_spin_moments_μB": {"Mn": 4.15}, "net_spin_moment_μB_per_formula_unit": 4.0}, "list_of_orders": [{"order": "spins opposed in none of the Mn–Mn pairs at 7.01 Å, all at 7.07 Å and none at 8.41 Å", "energy_meV_per_magnetic_atom": -0.1}, {"order": "parallel spins", "energy_meV_per_magnetic_atom": 0}, {"order": "spins opposed in none of the Mn–Mn pairs at 7.01 Å, none at 7.07 Å and half at 8.41 Å", "energy_meV_per_magnetic_atom": 16.1}, {"order": "spins opposed in none of the Mn–Mn pairs at 7.01 Å, none at 7.07 Å and all at 8.41 Å", "energy_meV_per_magnetic_atom": 65}, {"order": "spins opposed in all of the Mn–Mn pairs at 7.01 Å, none at 7.07 Å and none at 8.41 Å", "energy_meV_per_magnetic_atom": 78}]}, "structure": {"cell": {"a": 7.012, "b": 7.069, "c": 8.407, "alpha": 72.07, "beta": 87.49, "gamma": 87.43}, "sites": [["Cs", "1a", 0, 0, 0], ["Pb", "2i", 0.4566, 0.5151, 0.7378], ["Mn", "1g", 0, 0.5, 0.5], ["Br", "2i", 0.0238, 0.5497, 0.7938], ["Br", "2i", 0.2626, 0.2226, 0.578], ["Br", "2i", 0.2482, 0.766, 0.3874], ["Br", "2i", 0.4863, 0.2154, 0.0625]], "relaxed_in": "r²SCAN+U+rVV10 (U = 1.7 eV on Mn)", "starting_structure": "a calculated one from the Alexandria database"}, "ground_state": {"method": "r²SCAN+U+rVV10", "program": "dft", "energy_above_hull_meV_per_atom": 46}, "notes_on_the_results": {"notes": ["By their coarse meshes of k-points, the list's energies can be several meV off.", "The magnetic order is undecided, since the lowest states are too close to rank with confidence. One of them has opposed spins and no net moment, and the values are for another.", "This is the lowest state found from 13 collinear starts. The list's distances and energies, per Mn, are from rougher runs with fewer k-points, on the structure relaxed from parallel spins. With the full k-points, and relaxed only where that promised a gain, the best other state lies 2.6 meV per Mn higher. The list leaves out further states, from +66 up.", "The electrons with a U may settle in several states, and this is the lowest that a search found in this cell.", "The ground state's Fermi level lies about 0.4 eV below a gap of about 2.7 eV, with 1 hole between them for every 12 atoms. It is a half-metal, with its gap in the minority spin.", "The crystal comes out as a metal with its U, which suits insulators: a U favours moments, and an order of charges or orbitals that would open a gap can be missed."]}}